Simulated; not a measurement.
{"formula": "Zr", "space_group": "R-3m", "property": "plasma frequency and Fermi velocity", "method": {"name": "r²SCAN", "program": "The DFT code and BoltzTraP2 26.3.1", "known_error": "In our tests on 28 metals, its plasma frequencies missed the measured ones by 13% in the median and were mostly too high, most of all in the magnets Fe and FeSn, at 1.7 and 2.6 times the measured."}, "notes": ["BoltzTraP2 interpolated the bands from 319 irreducible k-points. The sums over the Fermi surface are at 300 K, without spin–orbit coupling. The plasma frequency is Drude's, unscreened. All electrons are taken to have one mean free path λ, which isn't calculated. Correlations that make electrons heavier are left out."], "values": {"plasma_frequency_eV": 4.29, "rms_fermi_velocity_1e5_m_per_s": 4.03, "resistivity_times_mean_free_path_1e-16_ohm_m2": 11.7, "lowest_plasma_frequency_eV": 3.76, "highest_plasma_frequency_eV": 4.54, "resistivity_times_mean_free_path_along_best_axis_1e-16_ohm_m2": 10.8, "resistivity_times_mean_free_path_along_worst_axis_1e-16_ohm_m2": 13.9}, "structure": {"cell": {"a": 3.239, "c": 23.323}, "sites": [["Zr", "3a", 0, 0, 0], ["Zr", "6c", 0, 0, 0.2229]], "relaxed_in": "r²SCAN", "starting_structure": "a calculated one from the Open Quantum Materials Database"}, "ground_state": {"method": "r²SCAN", "program": "dft", "energy_above_hull_meV_per_atom": 43, "magnetic_order": "none"}, "notes_on_the_results": {"notes": ["The plasma frequency is 4.54 eV in the ab plane and 3.76 along c, with a root mean square of 4.29. On their own k-mesh, these sums have 1.02 states per eV and atom at the Fermi level.", "The resistivity times λ is 10.8 × 10⁻¹⁶ Ω m² in the ab plane and 13.9 along c, with a harmonic mean of 11.7.", "The remaining notes are on the crystal's structure and ground state.", "Another structure of this formula, a measured one (COD 9008523) in space group P6_3/mmc, lies 31 meV per atom below the crystal."]}, "run_times": {"this_property": ["r²SCAN single point with band energies, 3 runs (3 atoms, 722 k-points): from 7 s (bands at 112 k-points) to 12 s (bands at 320 k-points) on 4 vCPUs (AMD EPYC), summing to 30 s.", "BoltzTraP2, band interpolation and Boltzmann transport, 2 runs (3 atoms, 6 bands): 6 s (112 irreducible k-points) and 7 s (319 irreducible k-points) on 4 vCPUs (AMD EPYC).", "Together these used 2.9 vCPU-minutes."]}}